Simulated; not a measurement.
{"formula": "C13H17BrCl2N2OPtS", "space_group": "P-1", "property": "band gap", "method": {"name": "HSE06, without phonons or spin–orbit coupling, but for the values that name the coupling", "program": "dft", "known_error": "In our tests on crystals of molecules or rare-gas atoms, HSE06's gap was 2 to 4.6 eV narrower than our G₀W₀'s and 3.8 narrower than one measured band gap, though 0.3 above one edge of absorption."}, "notes": ["If this gap lies between the filled and the empty d levels of Pt, excitations within that shell can absorb light far below it.", "The change that spin–orbit coupling makes to the gap is from HSE06 made self-consistent with it.", "Coordinates of k are in the reciprocal axes of the conventional cell."], "structure": {"cell": {"a": 7.706, "b": 9.982, "c": 11.001, "alpha": 91.66, "beta": 97.91, "gamma": 98.62}, "sites": [["N", "2i", 0.1791, 0.0073, 0.3076], ["N", "2i", 0.2855, 0.0741, 0.4941], ["H", "2i", 0.0716, 0.6876, 0.7626], ["H", "2i", 0.0574, 0.8055, 0.3423], ["H", "2i", 0.062, 0.462, 0.1939], ["H", "2i", 0.089, 0.526, 0.6959], ["H", "2i", 0.1348, 0.1067, 0.1467], ["H", "2i", 0.1455, 0.6059, 0.4683], ["H", "2i", 0.1737, 0.4156, 0.9916], ["H", "2i", 0.1972, 0.8914, 0.5816], ["H", "2i", 0.1853, 0.9421, 0.8529], ["H", "2i", 0.2621, 0.9756, 0.138], ["H", "2i", 0.3058, 0.6142, 0.3616], ["H", "2i", 0.3611, 0.5608, 0.515], ["H", "2i", 0.2723, 0.179, 0.6594], ["H", "2i", 0.4377, 0.2515, 0.5738], ["H", "2i", 0.4577, 0.3299, 1.004], ["H", "2i", 0.4648, 0.0919, 0.931], ["H", "2i", 0.5341, 0.8978, 0.3443], ["Pt", "2i", 0.3712, 0.29, 0.3154], ["C", "2i", 0.0005, 0.4128, 0.2679], ["C", "2i", 0.0193, 0.0918, 0.8767], ["C", "2i", 0.0201, 0.2259, 0.9166], ["C", "2i", 0.1343, 0.9002, 0.3796], ["C", "2i", 0.1461, 0.0034, 0.173], ["C", "2i", 0.1763, 0.3119, 0.9612], ["C", "2i", 0.1828, 0.0463, 0.8826], ["C", "2i", 0.2005, 0.9427, 0.4971], ["C", "2i", 0.2553, 0.5625, 0.4383], ["C", "2i", 0.272, 0.1149, 0.3777], ["C", "2i", 0.3369, 0.2634, 0.9664], ["C", "2i", 0.3402, 0.1305, 0.9267], ["C", "2i", 0.371, 0.1568, 0.6029], ["O", "2i", 0.0876, 0.326, 0.4891], ["S", "2i", 0.1715, 0.3916, 0.389], ["Br", "2i", 0.1976, 0.7027, 0.0912], ["Cl", "2i", 0.4226, 0.8257, 0.7627], ["Cl", "2i", 0.5038, 0.4915, 0.2343]], "relaxed_in": "r²SCAN+rVV10", "starting_structure": "a measured one from the Crystallography Open Database"}, "values": {"band_gap_eV": 4.74, "gap_type": "indirect", "valence_top_at": "zone-boundary point k = (0.5, −0.5, 0)", "conduction_bottom_at": "zone-boundary point k = (0, 0, 0.5)", "least_direct_gap_eV": 4.82, "least_direct_gap_at": "zone-boundary point k = (0, 0, 0.5)", "band_gap_with_spin_orbit_eV": 4.7, "least_direct_gap_with_spin_orbit_eV": 4.77}, "ground_state": {"method": "r²SCAN+rVV10", "program": "dft", "energy_above_hull_meV_per_atom": 239, "band_gap_eV": 3.77, "band_gap_with_spin_orbit_eV": 3.72, "magnetic_order": "none"}, "notes_on_the_results": {"notes": ["The remaining notes are on the crystal's structure and ground state.", "Its volume ends 5% smaller than in the measured structure from which it began. The calculation leaves out thermal and zero-point expansion."]}, "run_times": {"this_property": ["HSE06 single point with band energies, 2 runs (76 atoms): 61 s (6 k-points, bands at 3 k-points) and 96 s (8 k-points, bands at 5 k-points) on 32 vCPUs (Intel Xeon).", "HSE06+SOC single point with band energies (76 atoms, 6 k-points, bands at 3 k-points): 4.8 min on 32 vCPUs (Intel Xeon).", "Together these used 4.0 vCPU-hours."]}}